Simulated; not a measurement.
{"series": "Responses to fields and strains: Al0.67Sc0.33N with n La on cation sites, in a cell of 48 formula units, as a film at 0% strain", "what_changes": "the number n", "about": "These values are gathered from the members' own records, and the series may have further members that aren't given here. A pair of members is compared in the methods that have both. The methods disagree on it if two put it in opposite orders, each by more than any stated margin, and it's otherwise too close to tell if one is within that margin. Signs are counted likewise. A percentage is null where the mean size is within the margin. Agreement between methods doesn't show that they're right.", "quantities": [{"quantity": "the wurtzite phase's static permittivity along c", "methods_and_checks": ["DFT, for one domain at 0 K, from structures that the learned potential PET-MAD proposed. Each functional has its own relaxations. Against measurements, the static permittivity of stress-free cells in r²SCAN+rVV10 had errors of −35 to +15% (9 values) in AlN and its alloys."], "members": [{"member": "n = 0 (Al32Sc16N48)", "r²SCAN+rVV10": 12.93, "r²SCAN": 12.89, "PBEsol": 13.91, "LDA": 13.77}, {"member": "n = 4 (Al28Sc16La4N48)", "r²SCAN+rVV10": 15.11, "r²SCAN": 15.14, "PBEsol": 16.21, "LDA": 16.01}, {"member": "n = 8 (Al24Sc16La8N48)", "r²SCAN+rVV10": 16.73, "r²SCAN": 16.84, "PBEsol": 17.82, "LDA": 17.5}], "agreement": {"margin": 0.05, "all methods": {"on_each_member's_sign": {"agree": 3, "disagree": 0}, "on_each_pair's_order": {"agree": 3, "disagree": 0}}, "r²SCAN against r²SCAN+rVV10": {"on_each_member's_sign": {"agree": 3, "disagree": 0}, "on_each_pair's_order": {"agree": 3, "disagree": 0}, "mean_difference": 0.0333, "mean_absolute_difference_as_percent_of_the_mean_size": 0.4, "mean_absolute_difference_in_changes_between_members_as_percent_of_their_mean_size": 3.9}, "PBEsol against r²SCAN+rVV10": {"on_each_member's_sign": {"agree": 3, "disagree": 0}, "on_each_pair's_order": {"agree": 3, "disagree": 0}, "mean_difference": 1.06, "mean_absolute_difference_as_percent_of_the_mean_size": 7.1, "mean_absolute_difference_in_changes_between_members_as_percent_of_their_mean_size": 3.2}, "LDA against r²SCAN+rVV10": {"on_each_member's_sign": {"agree": 3, "disagree": 0}, "on_each_pair's_order": {"agree": 3, "disagree": 0}, "mean_difference": 0.837, "mean_absolute_difference_as_percent_of_the_mean_size": 5.6, "mean_absolute_difference_in_changes_between_members_as_percent_of_their_mean_size": 3.4}}}, {"quantity": "the wurtzite phase's e33, in C/m²", "methods_and_checks": ["DFT, for one domain at 0 K, from structures that the learned potential PET-MAD proposed. Each functional has its own relaxations. Against measurements, the constants e of stress-free cells in r²SCAN+rVV10 had errors of −13 to +24% (14 values) in AlN and its alloys."], "members": [{"member": "n = 0 (Al32Sc16N48)", "r²SCAN+rVV10": 2.52, "r²SCAN": 2.42, "PBEsol": 2.69, "LDA": 2.86}, {"member": "n = 4 (Al28Sc16La4N48)", "r²SCAN+rVV10": 2.4, "r²SCAN": 2.32, "PBEsol": 2.55, "LDA": 2.66}, {"member": "n = 8 (Al24Sc16La8N48)", "r²SCAN+rVV10": 2.09, "r²SCAN": 2.02, "PBEsol": 2.26, "LDA": 2.36}], "agreement": {"margin": 0.015, "all methods": {"on_each_member's_sign": {"agree": 3, "disagree": 0}, "on_each_pair's_order": {"agree": 3, "disagree": 0}}, "r²SCAN against r²SCAN+rVV10": {"on_each_member's_sign": {"agree": 3, "disagree": 0}, "on_each_pair's_order": {"agree": 3, "disagree": 0}, "mean_difference": -0.0833, "mean_absolute_difference_as_percent_of_the_mean_size": 3.6, "mean_absolute_difference_in_changes_between_members_as_percent_of_their_mean_size": 7.0}, "PBEsol against r²SCAN+rVV10": {"on_each_member's_sign": {"agree": 3, "disagree": 0}, "on_each_pair's_order": {"agree": 3, "disagree": 0}, "mean_difference": 0.163, "mean_absolute_difference_as_percent_of_the_mean_size": 7.0, "mean_absolute_difference_in_changes_between_members_as_percent_of_their_mean_size": 4.7}, "LDA against r²SCAN+rVV10": {"on_each_member's_sign": {"agree": 3, "disagree": 0}, "on_each_pair's_order": {"agree": 3, "disagree": 0}, "mean_difference": 0.29, "mean_absolute_difference_as_percent_of_the_mean_size": 12.4, "mean_absolute_difference_in_changes_between_members_as_percent_of_their_mean_size": 18.6}}}, {"quantity": "the wurtzite phase's d33 with its plane clamped, in pm/V", "methods_and_checks": ["DFT, for one domain at 0 K, from structures that the learned potential PET-MAD proposed. Each functional has its own relaxations. Against measurements, the constants d of stress-free cells in r²SCAN+rVV10 had errors of −22 to +28% (9 values) in AlN and its alloys."], "members": [{"member": "n = 0 (Al32Sc16N48)", "r²SCAN+rVV10": 12.06, "r²SCAN": 11.35, "PBEsol": 14.55, "LDA": 15.35}, {"member": "n = 4 (Al28Sc16La4N48)", "r²SCAN+rVV10": 11.22, "r²SCAN": 10.92, "PBEsol": 13.16, "LDA": 13.11}, {"member": "n = 8 (Al24Sc16La8N48)", "r²SCAN+rVV10": 10.56, "r²SCAN": 10.11, "PBEsol": 12.61, "LDA": 12.69}], "agreement": {"margin": 0.05, "all methods": {"on_each_member's_sign": {"agree": 3, "disagree": 0}, "on_each_pair's_order": {"agree": 3, "disagree": 0}}, "r²SCAN against r²SCAN+rVV10": {"on_each_member's_sign": {"agree": 3, "disagree": 0}, "on_each_pair's_order": {"agree": 3, "disagree": 0}, "mean_difference": -0.487, "mean_absolute_difference_as_percent_of_the_mean_size": 4.3, "mean_absolute_difference_in_changes_between_members_as_percent_of_their_mean_size": 27.3}, "PBEsol against r²SCAN+rVV10": {"on_each_member's_sign": {"agree": 3, "disagree": 0}, "on_each_pair's_order": {"agree": 3, "disagree": 0}, "mean_difference": 2.16, "mean_absolute_difference_as_percent_of_the_mean_size": 19.1, "mean_absolute_difference_in_changes_between_members_as_percent_of_their_mean_size": 36.7}, "LDA against r²SCAN+rVV10": {"on_each_member's_sign": {"agree": 3, "disagree": 0}, "on_each_pair's_order": {"agree": 3, "disagree": 0}, "mean_difference": 2.44, "mean_absolute_difference_as_percent_of_the_mean_size": 21.6, "mean_absolute_difference_in_changes_between_members_as_percent_of_their_mean_size": 93.3}}}, {"quantity": "the wurtzite phase's thickness coupling kt², in %", "methods_and_checks": ["DFT, for one domain at 0 K, from structures that the learned potential PET-MAD proposed. Each functional has its own relaxations. Against measurements, the coupling of stress-free cells in r²SCAN+rVV10 had errors of −4 to +94% (7 values) in AlN and its alloys."], "members": [{"member": "n = 0 (Al32Sc16N48)", "r²SCAN+rVV10": 21.0, "r²SCAN": 19.4, "PBEsol": 24.1, "LDA": 26.5}, {"member": "n = 4 (Al28Sc16La4N48)", "r²SCAN+rVV10": 16.7, "r²SCAN": 15.9, "PBEsol": 18.9, "LDA": 19.7}, {"member": "n = 8 (Al24Sc16La8N48)", "r²SCAN+rVV10": 13.0, "r²SCAN": 12.0, "PBEsol": 15.3, "LDA": 16.2}], "agreement": {"margin": 0.15, "all methods": {"on_each_member's_sign": {"agree": 3, "disagree": 0}, "on_each_pair's_order": {"agree": 3, "disagree": 0}}, "r²SCAN against r²SCAN+rVV10": {"on_each_member's_sign": {"agree": 3, "disagree": 0}, "on_each_pair's_order": {"agree": 3, "disagree": 0}, "mean_difference": -1.13, "mean_absolute_difference_as_percent_of_the_mean_size": 6.7, "mean_absolute_difference_in_changes_between_members_as_percent_of_their_mean_size": 10.0}, "PBEsol against r²SCAN+rVV10": {"on_each_member's_sign": {"agree": 3, "disagree": 0}, "on_each_pair's_order": {"agree": 3, "disagree": 0}, "mean_difference": 2.53, "mean_absolute_difference_as_percent_of_the_mean_size": 15.0, "mean_absolute_difference_in_changes_between_members_as_percent_of_their_mean_size": 11.3}, "LDA against r²SCAN+rVV10": {"on_each_member's_sign": {"agree": 3, "disagree": 0}, "on_each_pair's_order": {"agree": 3, "disagree": 0}, "mean_difference": 3.9, "mean_absolute_difference_as_percent_of_the_mean_size": 23.1, "mean_absolute_difference_in_changes_between_members_as_percent_of_their_mean_size": 31.3}}}, {"quantity": "the wurtzite phase's C33, in GPa", "methods_and_checks": ["DFT, for one domain at 0 K, from structures that the learned potential PET-MAD proposed. Each functional has its own relaxations. Against measurements, the stiffness of stress-free cells in r²SCAN+rVV10 had errors of −16 to +14% (19 values) in AlN and its alloys."], "members": [{"member": "n = 0 (Al32Sc16N48)", "r²SCAN+rVV10": 209.0, "r²SCAN": 213.0, "PBEsol": 185.0, "LDA": 187.0}, {"member": "n = 4 (Al28Sc16La4N48)", "r²SCAN+rVV10": 213.0, "r²SCAN": 213.0, "PBEsol": 193.0, "LDA": 203.0}, {"member": "n = 8 (Al24Sc16La8N48)", "r²SCAN+rVV10": 198.0, "r²SCAN": 200.0, "PBEsol": 179.0, "LDA": 186.0}], "agreement": {"margin": 1.5, "all methods": {"on_each_member's_sign": {"agree": 3, "disagree": 0}, "on_each_pair's_order": {"agree": 1, "disagree": 0, "too_close_to_tell": 2}}, "r²SCAN against r²SCAN+rVV10": {"on_each_member's_sign": {"agree": 3, "disagree": 0}, "on_each_pair's_order": {"agree": 2, "disagree": 0, "too_close_to_tell": 1}, "mean_difference": 2.0, "mean_absolute_difference_as_percent_of_the_mean_size": 1.0, "mean_absolute_difference_in_changes_between_members_as_percent_of_their_mean_size": 26.7}, "PBEsol against r²SCAN+rVV10": {"on_each_member's_sign": {"agree": 3, "disagree": 0}, "on_each_pair's_order": {"agree": 3, "disagree": 0}, "mean_difference": -21.0, "mean_absolute_difference_as_percent_of_the_mean_size": 10.2, "mean_absolute_difference_in_changes_between_members_as_percent_of_their_mean_size": 33.3}, "LDA against r²SCAN+rVV10": {"on_each_member's_sign": {"agree": 3, "disagree": 0}, "on_each_pair's_order": {"agree": 2, "disagree": 0, "too_close_to_tell": 1}, "mean_difference": -14.7, "mean_absolute_difference_as_percent_of_the_mean_size": 7.1, "mean_absolute_difference_in_changes_between_members_as_percent_of_their_mean_size": 80.0}}}]}